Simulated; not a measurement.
{"formula": "MgRh3(SO4)6", "space_group": "R3", "property": "magnetic moments under pressure", "method": {"name": "r²SCAN, from cells of slightly less and more volume with the shape and atoms relaxed, at 0 K", "program": "dft", "known_error": "In our tests of r²SCAN on three strongly magnetic metals, the net moment's fall with pressure was within 12% of the measured one in two of them, but three times too small in YFe₂, and in 29 crystals whose d ln m/d ln V was 1 or more, another meta-GGA found no magnetic order in half, and typically differed by a factor of two in the rest."}, "notes": ["The remaining notes are on the crystal's structure and ground state.", "Without a U, r²SCAN can turn an insulating oxide or halide with moments into a metal.", "r²SCAN can give a metal moments that are too large, or that the real one lacks, and can choose the wrong order."], "caution": "The crystal's structure or ground state is in some doubt; see the notes after the results.", "structure": {"cell": {"a": 8.114, "c": 22.311}, "sites": [["Mg", "3a", 0, 0, 0.0001], ["Rh", "3a", 0, 0, 0.2059], ["Rh", "3a", 0, 0, 0.5134], ["Rh", "3a", 0, 0, 0.7146], ["S", "9b", 0.0394, 0.3707, 0.2745], ["S", "9b", 0.0434, 0.6686, 0.7766], ["O", "9b", 0.0098, 0.8023, 0.054], ["O", "9b", 0.0549, 0.2228, 0.9448], ["O", "9b", 0.0939, 0.2331, 0.5622], ["O", "9b", 0.0962, 0.5369, 0.9251], ["O", "9b", 0.1227, 0.4525, 0.3336], ["O", "9b", 0.1689, 0.7168, 0.4381], ["O", "9b", 0.191, 0.764, 0.8246], ["O", "9b", 0.1956, 0.7615, 0.1274]], "relaxed_in": "r²SCAN", "starting_structure": "a guess, made by putting other elements into another crystal's structure, and relaxing or resizing it with learned potentials"}, "values": {"log_moment_slope_with_log_volume": null, "hydrostatic_bulk_modulus_GPa": 64.2}, "ground_state": {"method": "r²SCAN", "program": "dft", "energy_above_hull_meV_per_atom": 0, "magnetic_order": "ferromagnetic", "kind_of_order_is_decided_in_this_method": false}, "notes_on_the_results": {"notes": ["With 2% less and more volume (steps of 0.02 in ln V), and the shape and atoms relaxed, in the same magnetic order, the pressure changes by +1.35 and −1.22 GPa, which is a bulk modulus of 64.2 GPa. Each 1% of volume changes a by 0.37% and c by 0.26%.", "The moments are too weak for a slope, at 0.032 μB per atom. From the squeezed cell to the stretched one, the integral of the spin density's size is 0.032, 0.032 and 0.032 μB per atom.", "The remaining notes are on the crystal's structure and ground state.", "The magnetic order is undecided, since the lowest states are too close to rank with confidence.", "The Rh ions lie on a symmetry axis and, by a rough count from the net moment, may have their d level partly filled. Uniform strains that split it led to no clearly lower state, but no run started from a Jahn–Teller distortion that alternates from ion to ion. So r²SCAN could have missed a gap that needs such a distortion, or an order of the orbitals or charges.", "The ground state's Fermi level lies less than 0.1 eV below a gap of about 1.9 eV, with 1 hole between them for every 34 atoms. A functional without exact exchange, or a high symmetry, can spread out a carrier that the real crystal traps."]}, "run_times": {"this_property": ["r²SCAN relaxation in a fixed cell, 5 runs (34 atoms, 6×6×6 k-mesh, spin-polarised): from 1.8 min (2 steps) to 4.6 min (6 steps) on 16 vCPUs (AMD EPYC), summing to 17 min."]}}